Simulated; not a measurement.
{"formula": "KLiHfO3", "space_group": "Cmcm", "property": "refractive index and optical absorption", "method": {"name": "r²SCAN by independent particles, moved to HSE06's gap, without excitons, local fields, phonons or spin–orbit coupling", "program": "dft", "known_error": "In our tests on 54 crystals with direct gaps over 1.2 eV, it missed the refractive index measured below the gap by 3% on average, while Abbe numbers were about a quarter too high, and absorption near the edge was often only half the measured."}, "notes": ["Coordinates of k are in the reciprocal axes of the conventional cell.", "The remaining notes are on the crystal's structure and ground state.", "The gap in r²SCAN is typically 20 to 30% too narrow, by our tests."], "structure": {"cell": {"a": 3.241, "b": 11.891, "c": 8.331}, "sites": [["K", "4c", 0, 0.2742, 0.25], ["Li", "4c", 0, 0.5552, 0.25], ["Hf", "4a", 0, 0, 0], ["O", "4c", 0, 0.9701, 0.25], ["O", "8f", 0, 0.3905, 0.5424]], "relaxed_in": "r²SCAN", "starting_structure": "a calculated one from the Alexandria database"}, "values": {"refractive_index_at_long_wavelengths": 1.8, "electronic_permittivity": 3.23, "refractive_index_at_589_nm": 1.82, "refractive_index_at_589_nm_by_polarisation": {"along a": 1.88, "along b": 1.76, "along c": 1.83}, "birefringence_at_long_wavelengths": 0.116, "birefringence_at_589_nm": 0.125, "abbe_number": 46, "onset_of_direct_absorption_at_1_per_μm_eV": 6.17, "onset_above_band_gap_eV": 0.36, "onset_of_direct_absorption_at_10_per_μm_eV": 6.42, "direct_absorption_at_589_nm_per_μm": 0, "efficiency_of_an_ideal_solar_cell_0.5_μm_thick_by_direct_absorption_percent": 0.0}, "ground_state": {"method": "r²SCAN", "program": "dft", "energy_above_hull_meV_per_atom": 24, "magnetic_order": "none"}, "notes_on_the_results": {"notes": ["Every transition is moved up by 1.13 eV, which makes the least direct gap 6.17 eV, as in HSE06. The band gap in HSE06 is 5.81 eV, and without phonons nothing is absorbed between the two.", "The transition across r²SCAN's least direct gap, at a point near k = (0.44, 1, 0), is weak: its Kane energy 2|p|²/m is 0.95 eV, as a mean over polarisations (0.00 along a, 0.00 along b and 2.8 along c). The first transition at that point whose mean Kane energy is 1 eV or more lies 0.57 eV higher.", "Some polarisation reaches 1 per μm at 6.17 eV, and at 6.53 eV all of them do, a spread of 0.36 eV. By axis, it is first reached at 6.34 eV along a, 6.53 eV along b and 6.17 eV along c.", "Up to 13 eV, the mean ε₂, smoothed by 0.1 eV, has peaks of 5.2 at 8.1 eV and 3.7 at 10.2 eV.", "The onsets share the error of HSE06's gap. In our tests on crystals other than halides to which it gave 4 to 6 eV, HSE06 missed 14 measured band gaps by 0.4 eV on average, nearly always too narrow, and 28 edges of absorption by as much, either way."]}, "run_times": {"this_property": ["HSE06 single point with band energies (12 atoms, 48 k-points, bands at 2 k-points): 16 s on 16 vCPUs (Intel Xeon).", "r²SCAN single point with independent-particle optics (12 atoms, 120 k-points, 60-point k-mesh for the optics, 102 bands, k·p interpolation between the k-points): 27 s on 4 vCPUs (AMD EPYC).", "r²SCAN single point with independent-particle optics (12 atoms, 120 k-points, 1 k-point for the optics, 33 empty bands): 19 s on 4 vCPUs (Intel Xeon).", "Together these used 7.3 vCPU-minutes."]}}